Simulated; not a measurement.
{"formula": "CaLaIr4Ga4", "space_group": "P4/mmm", "property": "electric field gradients and quadrupole couplings", "method": {"name": "r²SCAN", "program": "dft", "known_error": "These runs use's own PAW data, which differ from the ground state's."}, "notes": ["The gradients are for atoms at rest. Vzz is the tensor's principal value of largest size. A coupling is the size of eQVzz/h, for the isotope's tabulated quadrupole moment Q (Stone, IAEA, INDC(NDS)-0833, 2021). A site's number counts its element's sites in the structure's order.", "Spin–orbit coupling is left out, which can move the gradients at and beside Ir. In our tests it moved some heavy elements' by next to nothing, and Bi's in Bi₂Se₃ by over half."], "caution": "Some of these results are doubtful; see the notes after them.", "structure": {"cell": {"a": 4.294, "c": 10.032}, "sites": [["Ca", "1a", 0, 0, 0], ["La", "1d", 0.5, 0.5, 0.5], ["Ir", "4i", 0, 0.5, 0.2488], ["Ga", "2g", 0, 0, 0.369], ["Ga", "2h", 0.5, 0.5, 0.1278]], "relaxed_in": "r²SCAN", "starting_structure": "a calculated one, made by putting other elements into a structure from the Materials Project or the Crystallography Open Database and relaxing it with the learned potential PET-OMat"}, "values": {"sites": {"Ca": {"Vzz_1e21_V_per_m2": -3.2, "asymmetry": 0.0, "isotope": "43Ca", "quadrupole_coupling_size_MHz": 3.15, "highest_NQR_line_MHz": 0.676}, "La": {"Vzz_1e21_V_per_m2": -20.4, "asymmetry": 0.0, "isotope": "139La", "quadrupole_coupling_size_MHz": 101, "highest_NQR_line_MHz": 21.7}, "Ir": {"Vzz_1e21_V_per_m2": 19.1, "asymmetry": 0.02, "Vzz_axis": "along c", "isotope": "191Ir", "quadrupole_coupling_size_MHz": 378, "highest_NQR_line_MHz": 189}, "Ga1": {"Vzz_1e21_V_per_m2": 2.21, "asymmetry": 0.0, "isotope": "69Ga", "quadrupole_coupling_size_MHz": 9.15, "highest_NQR_line_MHz": 4.57}, "Ga2": {"Vzz_1e21_V_per_m2": 2.41, "asymmetry": 0.0, "isotope": "69Ga", "quadrupole_coupling_size_MHz": 9.98, "highest_NQR_line_MHz": 4.99}}}, "ground_state": {"method": "r²SCAN", "program": "dft", "energy_above_hull_meV_per_atom": 8, "magnetic_order": "none"}, "notes_on_the_results": {"notes": ["By Löwdin's projections in the DFT code, Ir's d orbitals hold 8.11 electrons, and dxy + dx²−y² − (dxz + dyz)/2 − dz² is −0.19, with z along the axis of Vzz. These counts move charge from anions to cations, so they compare only between sites with like neighbours, and to about 0.03 electron. A positive imbalance makes Vzz more positive, but uneven p orbitals, which aren't counted, often outweigh it.", "The gradient at Ir is less sure than the known error says.", "At Ca, La, Ga1 and Ga2, a coarser mesh of k-points may change the gradient by up to a quarter, or by 0.04 × 10²¹ V/m² where it is small."]}, "run_times": {"this_property": ["r²SCAN single point with electric field gradients (10 atoms, 2,250 k-points): 2.4 min on 4 vCPUs (Intel Xeon).", "r²SCAN single point with electric field gradients on a coarser k-mesh as a check (10 atoms, 1,024 k-points): 89 s on 4 vCPUs (Intel Xeon).", "r²SCAN single point (10 atoms, 486 k-points): 29 s on 4 vCPUs (AMD EPYC).", "Together these used 17 vCPU-minutes."]}}